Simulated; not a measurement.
{"formula": "Mg2NiCl6", "space_group": "C2/m", "property": "magnetic ground state among collinear orders", "method": {"name": "r²SCAN+U+rVV10 (U = 2.4 eV on Ni)", "program": "dft", "known_error": "On oxides and halides with a U in our tests, it told rightly whether a magnet has a net moment or is an antiferromagnet in 158 of 184, missed measured ordered moments by 0.3 μB on average, and gave an order to 10 of 11 that really have none. Its competing phases and elements may have used any of our builds. Put on one zero, their energies agreed within 0.13 meV per atom in nine of ten, but about one magnetic run in fifty ended in another state."}, "notes": ["The moments are spins alone, and a site's is that within a sphere whose radius is about 0.4 of its atom's shortest bond.", "A label such as Cl1 counts that element's sites, in the structure's order.", "In our tests on five chlorides and bromides, the gap in r²SCAN with a U was up to 1.5 eV too narrow."], "caution": "Some of these results are doubtful; see the notes after them.", "values": {"magnetic_order": "antiferromagnetic", "kind_of_order_is_decided_in_this_method": true, "net_moment_μB_per_formula_unit": 0.0, "site_moments_μB": {"Ni": [1.68, -1.68], "Cl1": [0.04, -0.04], "Cl3": [0.09, -0.09]}, "list_of_orders": [{"order": "the ground state's order (spins opposed in none of the Ni–Ni pairs at 3.57 Å, all at 6.82 Å and all at 8.49 Å)", "energy_meV_per_magnetic_atom": -0.9}, {"order": "spins opposed in none of the Ni–Ni pairs at 3.57 Å, all at 6.82 Å and none at 8.49 Å", "energy_meV_per_magnetic_atom": -0.6}, {"order": "spins opposed in none of the Ni–Ni pairs at 3.57 Å, none at 6.82 Å and all at 8.49 Å", "energy_meV_per_magnetic_atom": -0.3}, {"order": "parallel spins", "energy_meV_per_magnetic_atom": 0}, {"order": "spins opposed in all of the Ni–Ni pairs at 3.57 Å, half at 6.82 Å and all at 8.49 Å", "energy_meV_per_magnetic_atom": 6.0}]}, "structure": {"cell": {"a": 13.163, "b": 3.567, "c": 8.492, "beta": 105.35}, "sites": [["Mg", "4i", 0.3343, 0, 0.6696], ["Ni", "2a", 0, 0, 0], ["Cl", "4i", 0.0301, 0, 0.2931], ["Cl", "4i", 0.3015, 0, 0.3657], ["Cl", "4i", 0.371, 0, 0.9724]], "relaxed_in": "r²SCAN+U+rVV10 (U = 2.4 eV on Ni)", "starting_structure": "a calculated one from the Alexandria database"}, "ground_state": {"method": "r²SCAN+U+rVV10", "program": "dft", "energy_above_hull_meV_per_atom": 6}, "notes_on_the_results": {"notes": ["By their coarse meshes of k-points, the list's energies can be several meV off.", "Spins are parallel out to 3.57 Å, and opposed in all of the Ni–Ni pairs at 6.82 Å and in none at 7.13 Å.", "This is the lowest state found from 13 collinear starts. The list's distances and energies, per Ni, are from rougher runs with fewer k-points, on the structure relaxed from parallel spins. With the full k-points, and relaxed only where that promised a gain, this state lies 0.9 meV per Ni below parallel spins. Relaxing this order promised next to no gain, so its structure is the one to which the parallel start relaxed. The list leaves out further states, from +1.8 up."]}}